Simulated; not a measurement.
{"formula": "La3MgIr2", "space_group": "Ibam", "property": "orbital make-up of the electronic states", "method": {"name": "r²SCAN, with Löwdin's projections of the states", "program": "our DFT code", "known_error": "In our tests on 61 crystals, our DFT code and VASP agreed within 0.05 eV on a centre and 1 point on a share nine times in ten, but another choice of orbitals often changes a share by 10 to 60% of itself, and typically moves a centre by 0.1 eV, or by 0.3 for an early metal's d and 0.7 for a metal's p."}, "notes": ["Our DFT code projects the states on free atoms' orbitals, made orthogonal by Löwdin's method, and our own script averages over energy, so counts and shares are approximate.", "A shell's centre is the mean energy of the middle 80% of its filled states, over all its element's atoms, and its marks are the means around their 10% and 90% points. Its count includes its share of the bonds, so a formally empty shell has one too.", "Energies are from the Fermi level, and states are counted down to −12 eV, or −17 for La 5d. A shell may have gaps between its marks, so its centre is a mean and needn't be a level. Weight in a distant band can pull a mark far out, and the centre too.", "Densities of states are of both spins, and are converged to about 5%, except beside narrow peaks and in dips. Those at the Fermi level are averaged over about 0.1 eV, so beside a steep edge they take in its tail.", "The rest of the states lies in shells that aren't named, such as most elements' outer s, or in no orbital, as between the atoms. Most metals' empty p shells aren't projected on, so their neighbours' counts and shares take in part of that weight.", "The d shell of La is wide enough to take in part of the neighbours' states, so its weight in the filled states and at the Fermi level can be too high.", "The f shell of La is empty in the free atom, so its count is mixed in from other states, and its weight in the filled states and at the Fermi level depends much on the projection.", "These states are calculated without spin–orbit coupling, which would split Ir 5d."], "structure": {"cell": {"a": 6.814, "b": 13.581, "c": 7.312}, "sites": [["La", "4a", 0, 0, 0.25], ["La", "8g", 0, 0.2771, 0.25], ["Mg", "4d", 0.5, 0, 0], ["Ir", "8j", 0.2176, 0.136, 0]], "relaxed_in": "r²SCAN", "starting_structure": "a calculated one from the Alexandria database"}, "values": {"filled_shells": {"La 5d": {"electrons_per_atom": 2.2, "centre_eV": -2.25, "lower_mark_eV": -3.8, "upper_mark_eV": -0.4}, "La 4f": {"electrons_per_atom": 0.2, "centre_eV": -2.29, "lower_mark_eV": -3.2, "upper_mark_eV": -0.5}, "Ir 5d": {"electrons_per_atom": 8.1, "centre_eV": -2.6, "lower_mark_eV": -3.2, "upper_mark_eV": -2.0}}, "states_at_the_fermi_level_per_eV_per_atom": 0.56, "mean_states_per_eV_per_atom_in_ranges_from_the_fermi_level": {"−1.5 to 0 eV": 0.52, "−0.3 to 0 eV": 0.48, "0 to 0.3 eV": 0.62, "0 to 1.5 eV": 0.79}, "shares_at_the_fermi_level_percent": {"La 5d": 64, "Ir 5d": 7, "La 4f": 5, "the rest": 24}, "states_at_the_fermi_level_per_eV_per_atom_of_its_element": {"La 5d": 0.72, "La 4f": 0.053, "Ir 5d": 0.12}}, "ground_state": {"method": "r²SCAN", "program": "our DFT code", "energy_above_hull_meV_per_atom": 7, "magnetic_order": "none"}, "notes_on_the_results": {"notes": ["Within 1.5 eV of the Fermi level the density of states, per eV and atom and averaged over about 0.1 eV, is highest (1.23) at the upper end of that range. Within 1.5 eV of the Fermi level it is lowest (0.31) at the lower end of that range."]}, "run_times": {"this_property": ["Our DFT code, r²SCAN single point with density of states (12 atoms, 6×6×6 k-mesh, 11×11×11 k-mesh for the density of states): 58 s on 16 vCPUs (AMD EPYC)."]}}